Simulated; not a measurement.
{"formula": "V2WSe6", "space_group": "C2/m", "property": "relaxed structure and formation energy", "method": {"name": "r²SCAN+rVV10", "program": "dft", "known_error": "On layered crystals in our tests, it missed measured formation enthalpies by 0.08 eV per atom and volumes by 1.9% on average. Its competing phases and elements may have used any of our builds. Put on one zero, their energies agreed within 0.13 meV per atom in nine of ten, but about one magnetic run in fifty ended in another state."}, "notes": ["The values with spin–orbit coupling rest on a further run, with no atom moved and the spins started along c. All the others leave it out.", "The hull is built from a list of measured and predicted phases of these elements, in the same method. Most of those were relaxed by a learned potential and then loosely by DFT, which in a few left the potential's cell as it was.", "In our tests the cohesive energies of 22 transition metals missed by 0.4 eV per atom on average, and a compound carries its elements' errors in proportion.", "A label such as Se1 counts that element's sites, in the structure's order.", "The formation energy is relative to bcc V, bcc W and trigonal Se.", "Our list of phases has no other structure of this formula, so none was compared.", "Without a U, r²SCAN+rVV10 can turn an insulating sulfide or selenide with moments into a metal, as r²SCAN did GaV₄S₈ in our tests, though most such metals had no gap in HSE06 either.", "r²SCAN+rVV10 can give a metal moments that are too large, or that the real one lacks, and can choose the wrong order."], "caution": "Some of these results are doubtful; see the notes after them.", "structure": {"cell": {"a": 16.035, "b": 3.346, "c": 7.479, "beta": 111.34}, "sites": [["V", "4i", 0.3423, 0, 0.6837], ["W", "2a", 0, 0, 0], ["Se", "4i", 0.1683, 0, 0.0822], ["Se", "4i", 0.1707, 0, 0.5734], ["Se", "4i", 0.497, 0, 0.2536]], "relaxed_in": "r²SCAN+rVV10", "before_relaxation": {"source": "a calculated one from the Alexandria database", "space_group": "C2/m", "cell": {"a": 16.84, "b": 3.327, "c": 7.875, "beta": 115.55}, "sites": [["V", "4i", 0.3524, 0, 0.7152], ["W", "2a", 0, 0, 0], ["Se", "4i", 0.167, 0, 0.078], ["Se", "4i", 0.1801, 0, 0.5488], ["Se", "4i", 0.4991, 0, 0.2492]]}}, "values": {"formation_energy_eV_per_atom": -0.688, "energy_above_hull_meV_per_atom": 88, "cohesive_energy_eV_per_atom": 4.52, "band_gap_eV": 0.0, "states_at_fermi_level_per_eV_per_atom": 0.26, "unenhanced_sommerfeld_coefficient_mJ_per_K2_per_mol_of_atoms": 0.6, "density_g_per_cm3": 6.75, "volume_Å3_per_atom": 20.77, "magnetic_order": "antiferromagnetic", "kind_of_order_is_decided_in_this_method": true, "net_moment_μB_per_formula_unit": 0.0, "formation_energy_with_spin_orbit_eV_per_atom": -0.683, "band_gap_with_spin_orbit_eV": 0.0, "states_at_fermi_level_with_spin_orbit_per_eV_per_atom": 0.26, "dimensions_of_bonding": 2, "is_polar": false, "nearest_neighbours_Å": {"V–Se": 2.44, "W–Se": 2.54}, "neighbours": {"V": "6 Se at 2.44 to 2.57 Å, 2 W at 3.23 Å and 2 V at 3.35 Å [VSe₆ octahedron, angles 83 to 102°]", "W": "6 Se at 2.54 Å, 4 V at 3.23 Å and 2 W at 3.35 Å [WSe₆ octahedron, angles 82 to 98°]", "Se1": "2 V at 2.47 Å and 1 W at 2.54 Å", "Se2": "3 V (2 at 2.50 and 1 at 2.57 Å)", "Se3": "1 V at 2.44 Å and 2 W at 2.54 Å"}, "lowest_mixture_of_other_formulas": [{"formula": "V5Se8", "space_group": "C2/m", "share_of_atoms": 0.498, "formation_energy_eV_per_atom": -0.987, "structure_is_from": "the Materials Project"}, {"formula": "WSe2", "space_group": "P6_3/mmc", "share_of_atoms": 0.333, "formation_energy_eV_per_atom": -0.614, "structure_is_from": "the Materials Project"}, {"formula": "V2Se9", "space_group": "C2/c", "share_of_atoms": 0.169, "formation_energy_eV_per_atom": -0.471, "structure_is_from": "the Materials Project"}], "energy_above_that_mixture_meV_per_atom": 88}, "notes_on_the_results": {"notes": ["DFT reaches this structure both by itself and after a learned potential has taken the relaxation's first steps. No distortion of lower symmetry was looked for, except any that an order of spins or orbitals brings, so the crystal may be unstable against one.", "The states at the Fermi level are averaged over about 0.1 eV. Its bands overlap so little that this average may be what gives it most of them, so they and the Sommerfeld coefficient are only rough.", "Through its 6 Se, V shares edges with 4 V and 2 W. Through its 6 Se, W shares edges with 4 V and 2 W.", "The strongest bonds, judged by their lengths, form layers, and the shortest contact between those is Se–Se at 3.65 Å.", "A non-collinear magnetic order, of which none was calculated, is likely to be lower.", "It has no gap, as the valence and conduction bands overlap, by at least 0.14 eV.", "With spin–orbit coupling it has no gap, as the valence and conduction bands overlap by at least 0.13 eV. Without it there is none, as they overlap by at least 0.14 eV. The two overlaps come from different k-points, so a change in them needn't all be the coupling's."]}, "run_times": {"relaxation_and_ground_state": ["The learned potential PET-OMat, first guess at the structure, which DFT may not use (9 atoms): 12 s on 4 vCPUs (AMD EPYC).", "r²SCAN+rVV10 single point, 3 runs (9 atoms, spin-polarised): from 14 s (40 k-points) to 18 s (60 k-points) on 4 vCPUs (AMD EPYC), summing to 50 s.", "r²SCAN+rVV10 single point, 30 runs (light settings): from 6 s (9 atoms, 288 k-points) to 83 s (18 atoms, 144 k-points, spin-polarised) on 16 vCPUs, summing to 14 min.", "r²SCAN+rVV10 relaxation, 14 runs (spin-polarised): from 8 s (9 atoms, 80 k-points, 2 steps) to 87 s (18 atoms, 324 k-points, 4 steps) on 16 vCPUs, summing to 11 min.", "r²SCAN+rVV10 single point with band energies, 2 runs (18 atoms, 225 k-points, spin-polarised): 38 s (bands at 16 k-points) and 1.7 min (bands at 191 k-points) on 16 vCPUs (AMD EPYC).", "r²SCAN+rVV10 single point with density of states (18 atoms, 54 k-points, 432-point k-mesh for the density of states, spin-polarised): 39 s on 16 vCPUs (AMD EPYC).", "r²SCAN+rVV10+SOC single point with density of states (18 atoms, 54 k-points, 432-point k-mesh for the density of states): 2.2 min on 16 vCPUs (AMD EPYC).", "r²SCAN+rVV10+SOC single point with band energies (18 atoms, 54 k-points, bands at 12 k-points): 60 s on 16 vCPUs (AMD EPYC).", "Together these used 8.4 vCPU-hours."]}}